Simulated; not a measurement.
{"formula": "Fe4Pd5Cu", "space_group": "P4/mmm", "property": "relaxed structure and formation energy", "method": {"name": "r²SCAN", "program": "dft", "known_error": "On magnetic metals in our tests, it missed measured formation enthalpies by 0.08 eV per atom and volumes by 2% on average. Its competing phases and elements may have used any of our builds. Put on one zero, their energies agreed within 0.13 meV per atom in nine of ten, but about one magnetic run in fifty ended in another state."}, "notes": ["A learned potential took the relaxation's first steps, and DFT finished it. No distortion of lower symmetry was looked for, except any that an order of spins or orbitals brings, so the crystal may be unstable against one.", "The hull is built from a list of measured and predicted phases of these elements, in the same method. Most of those were relaxed by a learned potential and then loosely by DFT, which in a few left the potential's cell as it was.", "In our tests the cohesive energies of 22 transition metals missed by 0.4 eV per atom on average, and a compound carries its elements' errors in proportion.", "The states at the Fermi level are averaged over about 0.1 eV.", "A label such as Fe1 counts that element's sites, in the structure's order.", "The formation energy is relative to ferromagnetic bcc Fe, fcc Pd (ferromagnetic in r²SCAN, unlike the real metal; the moments lower that metal by about 10 meV per Pd atom) and fcc Cu.", "Our list of phases has no other structure of this formula, so none was compared.", "r²SCAN puts the magnetic metals Cr, Fe and Co too low in energy beside many of their compounds, so one that has been made can seem unstable, most of all where that element is among its competing phases. In our tests, the formation energies of CoSb, Co₂P, Zr₂Co, HfCo₂, FeGe, FeSi and Cr₃Si lay about 0.1 to 0.2 eV per atom above measured ones, but those of Pt's alloys with Cr or Fe (CrPt₃, FePt, FePt₃ and Fe₃Pt) lay about as far below.", "r²SCAN can give a metal moments that are too large, or that the real one lacks, and can choose the wrong order."], "values": {"formation_energy_eV_per_atom": -0.121, "energy_above_hull_meV_per_atom": 20, "cohesive_energy_eV_per_atom": 4.43, "band_gap_eV": 0.0, "states_at_fermi_level_per_eV_per_atom": 0.63, "unenhanced_sommerfeld_coefficient_mJ_per_K2_per_mol_of_atoms": 1.5, "density_g_per_cm3": 9.98, "volume_Å3_per_atom": 13.63, "magnetic_order": "ferromagnetic", "kind_of_order_is_decided_in_this_method": true, "net_moment_μB_per_formula_unit": 14.23, "dimensions_of_bonding": 3, "is_polar": false, "nearest_neighbours_Å": {"Fe–Pd": 2.64, "Pd–Cu": 2.64}, "neighbours": {"Fe1": "8 Pd (4 at 2.67 and 4 at 2.68 Å) and 4 Fe at 2.73 Å [cuboctahedron]", "Fe2": "8 Pd (4 at 2.64 and 4 at 2.68 Å) and 4 Fe at 2.73 Å [cuboctahedron]", "Pd1": "8 Fe at 2.68 Å and 4 Pd at 2.73 Å [cuboctahedron]", "Pd2": "8 Fe (4 at 2.67 and 4 at 2.68 Å) and 4 Pd at 2.73 Å [cuboctahedron]", "Pd3": "4 Cu at 2.64 Å, 4 Fe at 2.64 Å and 4 Pd at 2.73 Å [cuboctahedron]", "Cu": "8 Pd at 2.64 Å and 4 Cu at 2.73 Å [cuboctahedron]"}, "shortest_distances_of_other_pairs_Å": {"Fe–Cu": 3.61}, "lowest_mixture_of_other_formulas": [{"formula": "FePd2Cu", "space_group": "I4/mmm", "share_of_atoms": 0.4, "formation_energy_eV_per_atom": -0.166, "structure_is_by_analogy": true}, {"formula": "FePd2", "space_group": "I4/mmm", "share_of_atoms": 0.36, "formation_energy_eV_per_atom": -0.161, "structure_is_from": "Alexandria"}, {"formula": "Fe3Pd", "space_group": "P4/nmm", "share_of_atoms": 0.24, "formation_energy_eV_per_atom": -0.07, "structure_is_from": "our own calculations"}], "energy_above_that_mixture_meV_per_atom": 20}, "structure": {"cell": {"a": 2.726, "c": 18.346}, "sites": [["Fe", "2g", 0, 0, 0.1011], ["Fe", "2g", 0, 0, 0.3033], ["Pd", "1c", 0.5, 0.5, 0], ["Pd", "2h", 0.5, 0.5, 0.2021], ["Pd", "2h", 0.5, 0.5, 0.4019], ["Cu", "1b", 0, 0, 0.5]], "relaxed_in": "r²SCAN", "before_relaxation": {"source": "a calculated one from the Alexandria database", "space_group": "P4/mmm", "cell": {"a": 2.735, "c": 18.577}, "sites": [["Fe", "2g", 0, 0, 0.1009], ["Fe", "2g", 0, 0, 0.3023], ["Pd", "1c", 0.5, 0.5, 0], ["Pd", "2h", 0.5, 0.5, 0.2015], ["Pd", "2h", 0.5, 0.5, 0.4004], ["Cu", "1b", 0, 0, 0.5]]}}, "run_times": {"relaxation_and_ground_state": ["The learned potential PET-OMat, first guess at the structure, which DFT may not use (10 atoms): 8 s on 4 vCPUs (AMD EPYC).", "r²SCAN single point, 14 runs: from 11 s (10 atoms, 72 k-points, spin-polarised) to 44 s (20 atoms, 128 k-points, spin-polarised, light settings) on 4 vCPUs (AMD EPYC), summing to 6.3 min.", "r²SCAN single point, 15 runs (spin-polarised): from 13 s (20 atoms, 162 k-points, light settings) to 55 s (40 atoms, 64 k-points, light settings) on 16 vCPUs (AMD EPYC), summing to 5.5 min.", "r²SCAN relaxation (10 atoms, 288 k-points, spin-polarised, 5 steps): 16 s on 16 vCPUs (AMD EPYC).", "r²SCAN single point, 5 runs (20 atoms, spin-polarised, light settings): from 1.7 min to 2.7 min (both of those: 121 k-points) on 4 vCPUs (AMD EPYC), summing to 11 min.", "r²SCAN single point, 2 runs (20 atoms, spin-polarised): 42 s (288 k-points) and 52 s (128 k-points, light settings) on 16 vCPUs (AMD EPYC).", "r²SCAN relaxation, 3 runs (20 atoms, spin-polarised): from 2.2 min (288 k-points, 4 steps) to 4.7 min (169 k-points, 9 steps) on 16 vCPUs (AMD EPYC), summing to 10 min.", "r²SCAN single point with band energies (10 atoms, 676 k-points, bands at 198 k-points, spin-polarised): 31 s on 16 vCPUs (AMD EPYC).", "Together these used 5.9 vCPU-hours."]}}